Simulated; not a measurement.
{"formula": "AgIr2F11", "space_group": "I4/mcm", "property": "altermagnetism and spin splitting", "method": {"name": "r²SCAN", "program": "dft", "known_error": "Its classing of a given order agreed with a second analysis for all 137 antiferromagnets in our tests, so it is as sure as the calculated order and structure."}, "notes": ["The values leave out spin–orbit coupling.", "The remaining notes are on the crystal's structure and ground state.", "The ground state's band edges weren't searched for again with spin–orbit coupling, so its gap with that may be too wide. The ground state's two gaps alone don't show whether spin–orbit coupling has inverted the bands.", "With spin–orbit coupling a gap in r²SCAN is usually too narrow, unless the bands are inverted, so it needn't be nearer the real one than the gap without.", "The magnetic orders were compared without spin–orbit coupling, which is strong on Ir, and can change which is lowest.", "r²SCAN can choose the wrong magnetic order, or give one to a crystal that really has none."], "caution": "The crystal's structure or ground state is in some doubt; see the notes after the results.", "values": {"is_altermagnet": false, "largest_spin_moment_within_a_sphere_μB": 0.85, "best_other_order_less_best_altermagnet_meV_per_magnetic_atom": -1.2}, "structure": {"cell": {"a": 9.002, "c": 10.402}, "sites": [["Ag", "4a", 0, 0, 0.25], ["Ir", "8h", 0.1566, 0.6566, 0], ["F", "4d", 0, 0.5, 0], ["F", "8h", 0.3015, 0.8015, 0], ["F", "32m", 0.0544, 0.237, 0.3716]], "relaxed_in": "r²SCAN", "starting_structure": "a calculated one from the Alexandria database"}, "ground_state": {"method": "r²SCAN", "program": "dft", "energy_above_hull_meV_per_atom": 26, "magnetic_order": "antiferromagnetic"}, "notes_on_the_results": {"notes": ["In the calculated order, spins are parallel out to 4.80 Å, and opposed in all of the Ir–Ir pairs at 5.72 Å and in all at 5.92 Å. The real crystal's pattern can be another.", "It isn't an altermagnet, since a translation takes one spin's atoms to the other's, which makes the two spins' bands the same at every k-point. Of the orders that were searched, the best altermagnet lies 1.2 meV per Ir higher.", "The remaining notes are on the crystal's structure and ground state.", "Without a U, the gap in r²SCAN of a compound with moments on an open d shell can be several times too narrow."]}}